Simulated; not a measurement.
{"formula": "Ag3Zn5", "space_group": "Cmmm", "property": "electric field gradients and quadrupole couplings", "method": {"name": "r²SCAN", "program": "dft", "known_error": "In our tests on 74 crystals, 83 quadrupole couplings of various elements lay typically 10% from the measured ones, and within 25% four times in five, though small ones can be far off."}, "notes": ["The gradients are for atoms at rest. Vzz is the tensor's principal value of largest size. A coupling is the size of eQVzz/h, for the isotope's tabulated quadrupole moment Q (Stone, IAEA, INDC(NDS)-0833, 2021). A site's number counts its element's sites in the structure's order."], "caution": "Some of these results are doubtful; see the notes after them.", "values": {"sites": {"Ag1": {"Vzz_1e21_V_per_m2": -1.6, "asymmetry": 0.92}, "Ag2": {"Vzz_1e21_V_per_m2": null}, "Zn1": {"Vzz_1e21_V_per_m2": 1.05, "asymmetry": 0.75, "Vzz_axis": "along b", "isotope": "67Zn", "quadrupole_coupling_size_MHz": 3.08, "highest_NQR_line_MHz": 0.85}, "Zn2": {"Vzz_1e21_V_per_m2": 1.74, "asymmetry": 0.44, "Vzz_axis": "towards a neighbouring Zn", "isotope": "67Zn", "quadrupole_coupling_size_MHz": 5.12, "highest_NQR_line_MHz": 1.48}, "Zn3": {"Vzz_1e21_V_per_m2": 0.62, "asymmetry": 0.08, "Vzz_axis": "along c", "isotope": "67Zn", "quadrupole_coupling_size_MHz": 1.83, "highest_NQR_line_MHz": 0.547}}}, "structure": {"cell": {"a": 6.235, "b": 8.833, "c": 4.404}, "sites": [["Ag", "2a", 0, 0, 0], ["Ag", "4j", 0, 0.2391, 0.5], ["Zn", "2b", 0.5, 0, 0], ["Zn", "4e", 0.25, 0.25, 0], ["Zn", "4h", 0.2697, 0, 0.5]], "relaxed_in": "r²SCAN", "starting_structure": "a calculated one from the Alexandria database"}, "ground_state": {"method": "r²SCAN", "program": "dft", "energy_above_hull_meV_per_atom": 32, "magnetic_order": "none"}, "notes_on_the_results": {"notes": ["In 10²¹ V/m², Vzz comes out as −0.26 (asymmetry 0.99) at Ag2. That isn't given as a value, since it changes much with the k-points.", "At Zn1, a coarser mesh of k-points changes the gradient by 11%.", "At Zn3, a coarser mesh of k-points changes the gradient by 14%.", "At Ag1, a coarser mesh of k-points may change the gradient by up to a quarter, or by 0.04 × 10²¹ V/m² where it is small.", "Where the asymmetry is near 1, Vzz's sign and axis say little."]}, "run_times": {"this_property": ["r²SCAN single point with electric field gradients, 2 runs (8 atoms): 18 s (1,600 k-points) and 20 s (3,380 k-points) on 16 vCPUs (AMD EPYC)."]}}